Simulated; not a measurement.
{"formula": "La6P2SeS3", "space_group": "C2/m", "property": "electric field gradients and quadrupole couplings", "method": {"name": "r²SCAN+rVV10", "program": "dft", "known_error": "In our tests on 74 crystals, 83 quadrupole couplings of various elements lay typically 10% from the measured ones, and within 25% four times in five, though small ones can be far off."}, "notes": ["The gradients are for atoms at rest. Vzz is the tensor's principal value of largest size. A coupling is the size of eQVzz/h, for the isotope's tabulated quadrupole moment Q (Stone, IAEA, INDC(NDS)-0833, 2021). A site's number counts its element's sites in the structure's order."], "caution": "Some of these results are doubtful; see the notes after them.", "structure": {"cell": {"a": 18.357, "b": 4.218, "c": 8.435, "beta": 103.02}, "sites": [["La", "4i", 0.1685, 0, 0.5807], ["La", "4i", 0.1705, 0, 0.0901], ["La", "4i", 0.498, 0, 0.74], ["P", "4i", 0.334, 0, 0.6679], ["Se", "2a", 0, 0, 0], ["S", "2c", 0, 0, 0.5], ["S", "4i", 0.3351, 0, 0.1661]], "relaxed_in": "r²SCAN+rVV10", "starting_structure": "a calculated one from the Alexandria database"}, "values": {"sites": {"La1": {"Vzz_1e21_V_per_m2": 0.75, "asymmetry": 0.36, "Vzz_axis": "at 56° to its shortest bond (to P)", "isotope": "139La", "quadrupole_coupling_size_MHz": 3.76, "highest_NQR_line_MHz": 0.794}, "La2": {"Vzz_1e21_V_per_m2": 3.77, "asymmetry": 0.18, "Vzz_axis": "along its bonds to S and Se", "isotope": "139La", "quadrupole_coupling_size_MHz": 18.8, "highest_NQR_line_MHz": 4.01}, "La3": {"Vzz_1e21_V_per_m2": -3.98, "asymmetry": 0.04, "Vzz_axis": "along its bonds to P and S", "isotope": "139La", "quadrupole_coupling_size_MHz": 19.8, "highest_NQR_line_MHz": 4.24}, "P": {"Vzz_1e21_V_per_m2": 0.34, "asymmetry": 0.39}, "Se": {"Vzz_1e21_V_per_m2": -1.02, "asymmetry": 0.95}, "S1": {"Vzz_1e21_V_per_m2": 0.59, "asymmetry": 0.55, "isotope": "33S", "quadrupole_coupling_size_MHz": 0.997, "highest_NQR_line_MHz": 0.523}, "S2": {"Vzz_1e21_V_per_m2": -0.54, "asymmetry": 0.79, "isotope": "33S", "quadrupole_coupling_size_MHz": 0.902, "highest_NQR_line_MHz": 0.495}}}, "ground_state": {"method": "r²SCAN+rVV10", "program": "dft", "energy_above_hull_meV_per_atom": 8, "magnetic_order": "none"}, "notes_on_the_results": {"notes": ["At La1, a coarser mesh of k-points changes the gradient by 8%.", "At P, Se, S1 and S2, a coarser mesh of k-points may change the gradient by up to a quarter, or by 0.04 × 10²¹ V/m² where it is small.", "Where the asymmetry is near 1, Vzz's sign and axis say little."]}, "run_times": {"this_property": ["r²SCAN+rVV10 single point with electric field gradients, 2 runs (12 atoms): 17 s (288 k-points) and 28 s (648 k-points) on 16 vCPUs (AMD EPYC)."]}}